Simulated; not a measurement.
{"formula": "Sr4Ni", "space_group": "Cmce", "property": "Bader charges", "method": {"name": "r²SCAN+rVV10, with Bader's analysis of the density", "program": "our DFT code", "known_error": "In our tests on over 100 crystals, our DFT code's and VASP's mean charges of an element differed by 0.01 e in the median, and by about 0.3 e at most, in perchlorates, where our DFT code's match a calculation with all the electrons."}, "notes": ["Sites are numbered by element in the order of the structure's list, and are given only where an element's atoms differ by 0.05 e or more.", "A Bader charge is not an oxidation state: in a salt it's usually smaller, and in an alloy it also counts how the atoms share the space.", "Our own script averages the atoms' charges, and gives any maximum of the density on a bond between two like atoms of a non-metal or metalloid to those atoms.", "Electrons between the atoms, as in an electride, count as an atom's unless the density has a maximum there."], "structure": {"cell": {"a": 8.428, "b": 14.849, "c": 7.015}, "sites": [["Sr", "8e", 0.25, 0.0772, 0.25], ["Sr", "8f", 0, 0.1642, 0.7745], ["Ni", "4a", 0, 0, 0]], "relaxed_in": "r²SCAN+rVV10", "starting_structure": "a calculated one from the Alexandria database"}, "values": {"mean_charges_e": {"Sr": 0.65, "Ni": -2.58}, "charges_of_unlike_sites_e": {"Sr1": 0.89, "Sr2": 0.4}, "mean_basin_volumes_Å3": {"Sr": 40.6, "Ni": 56.9}}, "ground_state": {"method": "r²SCAN+rVV10", "program": "our DFT code", "energy_above_hull_meV_per_atom": 52, "magnetic_order": "none"}, "run_times": {"this_property": ["Our DFT code, r²SCAN+rVV10 single point with Bader charges (10 atoms, 192 k-points): 24 s on 16 vCPUs (AMD EPYC)."]}}